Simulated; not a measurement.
{"formula": "K2LiInAs2", "space_group": "Cmce", "property": "effective masses", "method": {"name": "r²SCAN+rVV10 without spin–orbit coupling or phonons, as the bare bands' conductivity masses, averaged over each edge's carriers at 300 K", "program": "The DFT code and BoltzTraP2 26.3.1", "known_error": "In our tests against HSE06 with spin–orbit coupling, r²SCAN's mean masses were 8% off for the electrons of 12 semiconductors and 13% off for the holes of nine, which were mostly too light."}, "notes": ["A carrier's mass is the harmonic mean over directions.", "The distance to the next band is the least at one k-point, among the states within 0.1 eV of the edge.", "Spin–orbit coupling on its heavy atoms can change the masses markedly.", "Coordinates of k are in the reciprocal axes of the conventional cell.", "The remaining notes are on the crystal's structure and ground state.", "The gap in r²SCAN+rVV10 is typically 20 to 30% too narrow, by our tests."], "structure": {"cell": {"a": 12.818, "b": 15.461, "c": 6.367}, "sites": [["K", "8e", 0.25, 0.1766, 0.25], ["K", "8f", 0, 0.1741, 0.7263], ["Li", "8d", 0.3805, 0, 0], ["In", "8d", 0.1319, 0, 0], ["As", "8e", 0.25, 0.3987, 0.25], ["As", "8f", 0, 0.0984, 0.2312]], "relaxed_in": "r²SCAN+rVV10", "starting_structure": "a measured one from the Crystallography Open Database"}, "values": {"electron_mass_mₑ": 0.17, "electron_masses_by_direction_mₑ": {"along a": 0.16, "along c": 0.18, "along b": 0.18}, "electron_density_of_states_mass_mₑ": 0.17, "effective_density_of_conduction_states_at_300_K_per_cm3": 1.7e+18, "conduction_bottom_at": "Γ", "distance_to_the_next_conduction_band_eV": 0.41, "hole_mass_mₑ": 0.78, "hole_masses_by_direction_mₑ": {"along c": 0.51, "along a": 0.54, "along b": 22}, "hole_density_of_states_mass_mₑ": 1.6, "effective_density_of_valence_states_at_300_K_per_cm3": 5.2e+19, "valence_top_at": "zone-boundary point k = (0, 1, 0)", "distance_to_the_next_valence_band_eV": 0.03}, "ground_state": {"method": "r²SCAN+rVV10", "program": "dft", "energy_above_hull_meV_per_atom": 0, "magnetic_order": "none"}, "run_times": {"this_property": ["r²SCAN+rVV10 single point with band energies, 6 runs (24 atoms, 16 k-points): from 19 s (bands at 21 k-points) to 55 s (bands at 320 k-points) on 16 vCPUs, summing to 3.7 min.", "BoltzTraP2, band interpolation and Boltzmann transport (24 atoms, 5 bands, 600 irreducible k-points): 8 s on 4 vCPUs (AMD EPYC).", "Together these used 60 vCPU-minutes."]}}